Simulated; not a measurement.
{"formula": "Pd8Au2Te", "space_group": "C2/m", "property": "plasma frequency and Fermi velocity", "method": {"name": "r²SCAN", "program": "The DFT code and BoltzTraP2 26.3.1", "known_error": "In our tests on 28 metals, its plasma frequencies missed the measured ones by 13% in the median and were mostly too high, most of all in the magnets Fe and FeSn, at 1.7 and 2.6 times the measured."}, "notes": ["BoltzTraP2 interpolated the bands from 7454 irreducible k-points. The sums over the Fermi surface are at 300 K, without spin–orbit coupling. The plasma frequency is Drude's, unscreened. All electrons are taken to have one mean free path λ, which isn't calculated. Correlations that make electrons heavier are left out."], "values": {"plasma_frequency_eV": 3.98, "rms_fermi_velocity_1e5_m_per_s": 4.39, "resistivity_times_mean_free_path_1e-16_ohm_m2": 14.8, "lowest_plasma_frequency_eV": 3.64, "highest_plasma_frequency_eV": 4.35, "resistivity_times_mean_free_path_along_best_axis_1e-16_ohm_m2": 13.3, "resistivity_times_mean_free_path_along_worst_axis_1e-16_ohm_m2": 15.9}, "structure": {"cell": {"a": 14.291, "b": 4.115, "c": 6.121, "beta": 103.31}, "sites": [["Pd", "4i", 0.0899, 0, 0.4516], ["Pd", "4i", 0.178, 0, 0.9088], ["Pd", "4i", 0.3579, 0, 0.8154], ["Pd", "4i", 0.4579, 0, 0.2704], ["Au", "4i", 0.2753, 0, 0.3596], ["Te", "2a", 0, 0, 0]], "relaxed_in": "r²SCAN", "starting_structure": "a calculated one from the Alexandria database"}, "ground_state": {"method": "r²SCAN", "program": "dft", "energy_above_hull_meV_per_atom": 6, "magnetic_order": "none"}, "notes_on_the_results": {"notes": ["The plasma frequency is 4.35 eV at 25° from [10−1], 3.92 at 19° from [101] and 3.64 along b, with a root mean square of 3.98. On their own k-mesh, these sums have 0.50 states per eV and atom at the Fermi level.", "The resistivity times λ is 13.3 × 10⁻¹⁶ Ω m² at 16° from c, 15.7 at 16° from the normal to the bc plane and 15.9 along b, with a harmonic mean of 14.8."]}, "run_times": {"this_property": ["r²SCAN single point with band energies, 21 runs (11 atoms, 280 k-points): from 12 s (bands at 128 k-points) to 38 s (bands at 829 k-points) on 16 vCPUs (AMD EPYC), summing to 8.9 min.", "BoltzTraP2, band interpolation and Boltzmann transport, 4 runs (11 atoms, 8 bands): from 4 s (128 irreducible k-points) to 58 s (2,691 irreducible k-points) on 4 vCPUs (AMD EPYC), summing to 79 s.", "BoltzTraP2, band interpolation and Boltzmann transport (11 atoms, 8 bands, 7,454 irreducible k-points): 2.2 min on 32 vCPUs (Intel Xeon).", "Together these used 3.6 vCPU-hours."]}}